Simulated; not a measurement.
{"formula": "Pd2PtAg9", "space_group": "P4/mmm", "property": "orbital make-up of the electronic states", "method": {"name": "r²SCAN, with Löwdin's projections of the states", "program": "our DFT code", "known_error": "In our tests on 61 crystals, our DFT code and VASP agreed within 0.05 eV on a centre and 1 point on a share nine times in ten, but another choice of orbitals often changes a share by 10 to 60% of itself, and typically moves a centre by 0.1 eV, or by 0.3 for an early metal's d and 0.7 for a metal's p."}, "notes": ["Our DFT code projects the states on free atoms' orbitals, made orthogonal by Löwdin's method, and our own script averages over energy, so counts and shares are approximate.", "A shell's centre is the mean energy of the middle 80% of its filled states, over all its element's atoms, and its marks are the means around their 10% and 90% points. Its count includes its share of the bonds, so a formally empty shell has one too.", "Energies are from the Fermi level, and states are counted down to −12 eV. A shell may have gaps between its marks, so its centre is a mean and needn't be a level. Weight in a distant band can pull a mark far out, and the centre too.", "Densities of states are of both spins, and are converged to about 5%, except beside narrow peaks and in dips. Those at the Fermi level are averaged over about 0.1 eV, so beside a steep edge they take in its tail.", "These states are calculated without spin–orbit coupling, which would split Pt 5d."], "caution": "Some of these results are doubtful; see the notes after them.", "values": {"filled_shells": {"Pd 4d": {"electrons_per_atom": 9.6, "centre_eV": -1.99, "lower_mark_eV": -4.5, "upper_mark_eV": -1.1}, "Pt 5d": {"electrons_per_atom": 9.4, "centre_eV": -2.1, "lower_mark_eV": -5.0, "upper_mark_eV": -1.0}, "Ag 4d": {"electrons_per_atom": 9.9, "centre_eV": -4.46, "lower_mark_eV": -5.8, "upper_mark_eV": -2.7}}, "states_at_the_fermi_level_per_eV_per_atom": 0.29, "mean_states_per_eV_per_atom_in_ranges_from_the_fermi_level": {"−1.5 to 0 eV": 0.75, "−0.3 to 0 eV": 0.29, "0 to 0.3 eV": 0.28, "0 to 1.5 eV": 0.23}, "shares_at_the_fermi_level_percent": {"Ag 4d": 15, "Pd 4d": 10, "Pt 5d": 7, "the rest": 68}, "states_at_the_fermi_level_per_eV_per_atom_of_its_element": {"Pd 4d": 0.18, "Pt 5d": 0.23, "Ag 4d": 0.058}}, "structure": {"cell": {"a": 4.051, "c": 12.145}, "sites": [["Pd", "2g", 0, 0, 0.3335], ["Pt", "1a", 0, 0, 0], ["Ag", "1c", 0.5, 0.5, 0], ["Ag", "2e", 0, 0.5, 0.5], ["Ag", "2h", 0.5, 0.5, 0.3335], ["Ag", "4i", 0, 0.5, 0.1668]], "relaxed_in": "r²SCAN", "starting_structure": "a calculated one from the Alexandria database"}, "ground_state": {"method": "r²SCAN", "program": "our DFT code", "energy_above_hull_meV_per_atom": 11, "magnetic_order": "none"}, "notes_on_the_results": {"notes": ["Within 1.5 eV of the Fermi level the density of states, per eV and atom and averaged over about 0.1 eV, is highest (2.52) at the lower end of that range. Within 1.5 eV of the Fermi level it is lowest (0.18) at +0.70 eV.", "The rest of the states lies in shells that aren't named, such as most elements' outer s, or in no orbital, as between the atoms. At the Fermi level it is so large that the named shells are a poor description. Most metals' empty p shells aren't projected on, so their neighbours' counts and shares take in part of that weight."]}, "run_times": {"this_property": ["Our DFT code, r²SCAN single point with density of states (12 atoms, 243 k-points, 1,536-point k-mesh for the density of states): 45 s on 16 vCPUs (Intel Xeon)."]}}